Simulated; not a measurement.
{"formula": "C9H12ClN", "space_group": "P-1", "property": "spin–orbit splittings at the band edges", "method": {"name": "r²SCAN with spin–orbit coupling", "program": "dft", "known_error": "In our tests on 11 semiconductors with no atom heavier than tellurium, r²SCAN's split-off energies were typically 5% under the measured ones (in Carrier and Wei, arXiv:cond-mat/0403409), while its gaps are usually too narrow, and its spin splittings have had only one test against measurement (Sakano et al., arXiv:1205.3005)."}, "notes": ["The bands, and so the gap, were made self-consistent with spin–orbit coupling, with no atom moved.", "The crystal has an inversion, which with time reversal keeps every level twofold, so no band's spins are split.", "Coordinates of k are in the reciprocal axes of the conventional cell.", "The remaining notes are on the crystal's structure and ground state.", "In a crystal of molecules, the gap in r²SCAN+rVV10 was typically 35 to 45% narrower than by G₀W₀ in our tests."], "values": {"r²SCAN_gap_without_the_coupling_eV": 2.99, "r²SCAN_gap_with_the_coupling_eV": 2.98, "valence_top_at": "near k = (0.25, 0.19, 0.35)", "conduction_bottom_at": "near k = (0.17, −0.42, 0.08)", "valence_spin_splitting_meV": 0, "valence_spin_splitting_coefficient_α_eV_Å": 0, "conduction_spin_splitting_meV": 0, "conduction_spin_splitting_coefficient_α_eV_Å": 0}, "structure": {"cell": {"a": 6.861, "b": 7.418, "c": 9.335, "alpha": 87.4, "beta": 83.05, "gamma": 67.58}, "sites": [["C", "2i", 0.0019, 0.2215, 0.3529], ["C", "2i", 0.1628, 0.0831, 0.124], ["C", "2i", 0.1782, 0.6305, 0.5592], ["C", "2i", 0.1791, 0.0948, 0.414], ["C", "2i", 0.186, 0.6578, 0.8634], ["C", "2i", 0.3418, 0.9597, 0.1812], ["C", "2i", 0.3501, 0.965, 0.3288], ["C", "2i", 0.3741, 0.714, 0.8299], ["C", "2i", 0.4282, 0.4166, 0.1876], ["H", "2i", 0.1319, 0.6713, 0.9792], ["H", "2i", 0.1465, 0.6451, 0.4467], ["H", "2i", 0.1453, 0.0916, 0.0095], ["H", "2i", 0.1785, 0.1056, 0.5298], ["H", "2i", 0.1951, 0.4841, 0.5981], ["H", "2i", 0.2188, 0.508, 0.8316], ["H", "2i", 0.3276, 0.6473, 0.5685], ["H", "2i", 0.2926, 0.3745, 0.2055], ["H", "2i", 0.3402, 0.8698, 0.8236], ["H", "2i", 0.3918, 0.5724, 0.1843], ["H", "2i", 0.4738, 0.8621, 0.111], ["H", "2i", 0.4918, 0.8699, 0.3746], ["N", "2i", -0.0009, 0.2118, 0.2082], ["Cl", "2i", 0.1005, 0.2349, 0.7753]], "relaxed_in": "r²SCAN+rVV10", "starting_structure": "a measured one from the Crystallography Open Database"}, "ground_state": {"method": "r²SCAN+rVV10", "program": "dft", "energy_above_hull_meV_per_atom": 194, "magnetic_order": "none"}, "notes_on_the_results": {"notes": ["Without the coupling, neither edge is a threefold level that lies clear of the other bands, so no split-off energy is given."]}, "run_times": {"this_property": ["r²SCAN single point, 2 runs (46 atoms): 6 s (24 k-points) and 18 s (100 k-points) on 16 vCPUs.", "r²SCAN single point with band energies, 3 runs (46 atoms, 24 k-points): from 13 s (bands at 92 k-points) to 15 s (bands at 15 k-points) on 16 vCPUs, summing to 42 s.", "r²SCAN+SOC single point with band energies (46 atoms, 24 k-points, with a search for the band edges over many further k-points): 16 s on 16 vCPUs (AMD EPYC).", "Together these used 22 vCPU-minutes."]}}